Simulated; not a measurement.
{"series": "On bare rutile TiO₂(110), one Ti atom takes one tfac after another", "what_changes": "their number", "about": "These values are gathered from the members' own records, and the series may have further members that aren't given here. A pair of members is compared in the methods that have both. The methods disagree on it if two put it in opposite orders, each by more than any stated margin, and it's otherwise too close to tell if one is within that margin. Signs are counted likewise. A percentage is null where the mean size is within the margin. Agreement between methods doesn't show that they're right.", "quantities": [{"quantity": "the energy to take up the last ligand from its acid, in eV", "methods_and_checks": ["A model of a step in thermal atomic layer etching. Materials and reagents are varied systematically, so this pair needn't be a known or workable etch. Each value is the energy of its equation's right side less the left, so a large positive one is a very unfavourable step. What isn't in square brackets is a gas. Each gas is the one written molecule, though some would condense or form dimers, as those of Al and Ga do strongly. Plane-wave PAW DFT, with no zero-point terms. Learned potentials proposed the structures, r²SCAN+rVV10 converged them, and any other method is a single point on those. RPBE has no dispersion term, so can put a state that dispersion binds, as it does a large adsorbed molecule, far too high. This sort missed our check against whether acetylacetone etches oxide powders continuously, a little or not at all, which tests only an order. Over 9 cases, the energy of an atom's whole removal from one flat face in r²SCAN+rVV10 put 7 of 20 like pairs (35%) in the measured order, where the mark was 75% and chance gives 50%. So these energies alone don't tell which oxides an acid etches. No other acid was tested. Split afterwards, 4 of 6 pairs of one valence were right, but only 3 of the other 14. The likely reason is that these energies lack the entropy of the gas that is used up, and so favour a metal that takes more ligands. With two or more ligands on the atom, one search alone can miss a far lower form. "], "members": [{"member": "1", "note": "[surface] + Htfac → [Ti with 1 tfac, 1 H]. tfac is trifluoroacetylacetonate. Its own record lists a doubt.", "r²SCAN+rVV10": -2.2, "HSE06-D3(BJ)": -2.19, "rev-vdW-DF2": -1.76, "RPBE": -0.12, "ωB97M-V": -2.32}, {"member": "2", "note": "[Ti with 1 tfac, 1 H] + Htfac → [Ti with 2 tfac, 2 H]. With 2 tfac, the Ti atom has moved 5.3 Å from its site, and is already partly removed. tfac is trifluoroacetylacetonate. By a learned potential, the surface with 2 tfac on its Ti atom and 2 H on its O atoms is metastable by about 0.9 eV. Its own record lists a doubt.", "r²SCAN+rVV10": -0.72, "HSE06-D3(BJ)": -0.53, "rev-vdW-DF2": -0.51, "RPBE": 0.93, "ωB97M-V": -0.75}, {"member": "3", "note": "[Ti with 2 tfac, 2 H] + Htfac → [Ti with 3 tfac, 3 H]. With 2 tfac, the Ti atom has moved 5.3 Å from its site, and is already partly removed. With 3 tfac, the Ti atom has moved 6.2 Å from its site, and is already partly removed. tfac is trifluoroacetylacetonate. By a learned potential, the surface with 2 tfac on its Ti atom and 2 H on its O atoms is metastable by about 0.9 eV. Its own record lists a doubt.", "r²SCAN+rVV10": -0.99, "HSE06-D3(BJ)": -0.89, "rev-vdW-DF2": -0.8, "RPBE": 0.2, "ωB97M-V": -1.11}, {"member": "4", "note": "[Ti with 3 tfac, 3 H] + Htfac → [Ti with 4 tfac, 4 H]. With 3 tfac, the Ti atom has moved 6.2 Å from its site, and is already partly removed. With 4 tfac, the Ti atom has moved 6.2 Å from its site, and is already partly removed. tfac is trifluoroacetylacetonate. By a learned potential, the surface with 3 tfac on its Ti atom and 3 H on its O atoms is metastable by about 0.7 eV. Its own record lists a doubt.", "r²SCAN+rVV10": -1.33, "HSE06-D3(BJ)": -1.02, "rev-vdW-DF2": -0.85, "RPBE": 1.78, "ωB97M-V": -1.36}], "agreement": {"margin": 0.03, "all methods but RPBE": {"on_each_member's_sign": {"agree": 4, "disagree": 0}, "on_each_pair's_order": {"agree": 6, "disagree": 0}}, "all methods": {"on_each_member's_sign": {"agree": 1, "disagree": 3}, "on_each_pair's_order": {"agree": 4, "disagree": 2}}, "HSE06-D3(BJ) against r²SCAN+rVV10": {"on_each_member's_sign": {"agree": 4, "disagree": 0}, "on_each_pair's_order": {"agree": 6, "disagree": 0}, "mean_difference": 0.153, "mean_absolute_difference_as_percent_of_the_mean_size": 11.6, "mean_absolute_difference_in_changes_between_members_as_percent_of_their_mean_size": 20.7}, "rev-vdW-DF2 against r²SCAN+rVV10": {"on_each_member's_sign": {"agree": 4, "disagree": 0}, "on_each_pair's_order": {"agree": 6, "disagree": 0}, "mean_difference": 0.33, "mean_absolute_difference_as_percent_of_the_mean_size": 25.2, "mean_absolute_difference_in_changes_between_members_as_percent_of_their_mean_size": 23.0}, "ωB97M-V against r²SCAN+rVV10": {"on_each_member's_sign": {"agree": 4, "disagree": 0}, "on_each_pair's_order": {"agree": 6, "disagree": 0}, "mean_difference": -0.075, "mean_absolute_difference_as_percent_of_the_mean_size": 5.7, "mean_absolute_difference_in_changes_between_members_as_percent_of_their_mean_size": 7.5}, "RPBE against r²SCAN+rVV10": {"on_each_member's_sign": {"agree": 1, "disagree": 3}, "on_each_pair's_order": {"agree": 4, "disagree": 2}, "mean_difference": 2.01, "mean_absolute_difference_as_percent_of_the_mean_size": 153.2, "mean_absolute_difference_in_changes_between_members_as_percent_of_their_mean_size": 129.5}}}]}